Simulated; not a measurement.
{"subject": "A step of wet etching: the Sn–O bond of Sn(OH)₃–OSn(OH)₃, attacked in water by water, with 2 further water molecules", "context": "The cluster is a free molecule that stands for one site of SnO₂, with no lattice to hold it. A metal starts with at most four neighbours here, fewer than it has in many solids, and so may react far more easily than its film. Its levels include its uptake of water, which is taken to be fast, so they aren't like for like with a nonmetal's. It can take up only the case's own few waters, which it shares with any second metal, so it may still have too few. The etchant is met in rinses and every aqueous bath. Clusters and etchants are crossed systematically, so this needn't be a workable etch, and one step's rate isn't a film's etch rate.", "cluster_smiles": "[OH][Sn]([OH])([OH])[O:2][Sn:1]([OH])([OH])[OH]", "etchant_smiles": "[OH2:3]", "numbered_atoms": "1 is the centre, 2 leaves it, and 3 or an atom like it attacks. Protons on N, O, S and halogens are free to move, so the names are of the starting forms.", "total_charge": 0, "method": {"search": "A learned potential (OrbMol-v2), with a correction for the solvent that we fitted to DFT, searched at random for the complexes, intermediates and saddles, with protons passing directly or by way of the other molecules. It kept only paths on which the named etchant breaks the named bond, though a water may bind the centre too, and which leave the cluster's other bonds whole. So an attack by another of the molecules, on another bond or on a capping group may be faster. It also left out structures with a further bridge to a metal, which can be much lower. Most of that search ran on a quicker network that we taught to copy the potential, which then refined the lowest. A second search tried more of the waters on each metal, and other ways of sharing them and their protons, at the minima and saddles of the likelier paths, and a third did so again at those that then seemed to decide the barrier. DFT converged those that seemed clearly lower, and ωB97M-V chose among them. B3LYP-D4 binds each of a metal's ligands about 10 kJ/mol more weakly than ωB97M-V. That, and its liking for H₃O⁺, were then allowed for in choosing those forms, the paths and the side wells. All structures are closed shells, so no path by way of radicals, or of the solid's own electrons and holes, was searched.", "structures_and_vibrations": "B3LYP-D4 in PySCF, in a C-PCM continuum of water with SMD's radii (but at least 2 Å for metals), then converged the lowest candidates, followed each saddle downhill to both its ends by relaxations in short steps, and gave the vibrations, by differences of its forces. Its basis is def2-SVP on H to F, and def2-TZVP on heavier atoms without the main groups' f functions, with diffuse functions on N, chalcogens and halogens. Every structure, vibration and energy here is from DFT or beyond. ", "energies": "Final energies are single points by PySCF, in the def2-TZVPD basis with density fitting, in SMD's continuum of water at 25 °C, with SMD18's radii for Br and I and at least 2 Å for each metal. Elements past Kr have def2's scalar-relativistic core potentials, and there is no other relativity, no spin–orbit coupling and no counterpoise correction. The second continuum is C-PCM, with 1.2 times the van der Waals radii (1.32 Å for H, and at least 2.4 Å for metals) and no surface tensions. The values in a vacuum are on the same structures. There most ions with two or more negative charges don't bind their last electrons, which only the basis holds in. CCSD(T) is a composite estimate of its basis limit in a vacuum, with ωB97M-V's solvation energy added: Hartree–Fock in quadruple zeta, MP2's correlation extrapolated from triple and quadruple zeta (both by PySCF), and Psi4's DLPNO-CCSD(T) less its local MP2 in triple zeta, with its normal cut-offs, but for a tight one on pairs and looser ones on triples. The bases are jun-cc-pV(n+d)Z for H, B to F and Al to Cl, cc-pwCVnZ for the d block, and aug-cc-pwCVnZ less its highest diffuse shell for the heavier p block, with core potentials from Cu on. The d block's outer cores and the heavier p block's d shells are correlated, and other cores are frozen. On 14 small reactions of ours, the local approximation was 0.014 eV (0.6% of their mean size) from canonical CCSD(T) on average, and at most 0.04 eV (3%), and bound every complex a little too weakly.", "charges_and_bond_orders": "Charges, Wiberg's bond orders (both in intrinsic atomic orbitals) and frontier levels are ωB97M-V's in SMD. Atoms are numbered by their lines in that point's own structure, and angles are in degrees.", "free_energies": "A free energy adds to each method's energy the zero-point and thermal terms of a rigid rotor and harmonic oscillator, with Grimme's free-rotor entropy for soft modes, at 1 mol/L. Each state is the lowest arrangement that was found for it, with no symmetry number or entropy of conformers, so values are for one bond. Changes of conformer and of hydrogen bonds, the moves of protons away from an intermediate's centre or within the reactants' and products' complexes, and a metal's uptake of water are all taken to be fast.", "barriers_and_rates": "The barrier is the largest rise in free energy along the path, from the separate reactants, their complex, or any intermediate that is reached before that rise's top. B3LYP-D4, with estimated thermal terms, judges which minima off the path are so reached. But where such a minimum seemed deep enough to raise the barrier, and its way in lay within about 30 kJ/mol of that top, ωB97M-V at 25 °C settles it for all methods. Every method's barrier is along the path that is lowest by ωB97M-V, which needn't be its own lowest. Rates are Eyring's, with no tunnelling or recrossing. The continuum is that of pure water at 25 °C at every temperature, which is a rough stand-in for a hot or concentrated bath, and its own entropy is counted in the energy. Bringing molecules together costs a gas's entropy here, so a barrier from the separate reactants probably grows too fast with temperature, by roughly 15 kJ/mol in 100 K, and these rates give no reliable activation energy."}, "known_errors": "These calculations missed their check against measurements, in every method. On 31 measured rates of molecules in water, ωB97M-V's barriers are 13 kJ/mol (17%) off on average, which is over a hundredfold in rate. It orders 49 of 53 clearly different pairs of molecules' rates rightly, but its differences are about as far off as the measured ones are large. Against 19 etch rates of Si, Ge and their compounds, each taken as one site's barrier, it's 27 kJ/mol (30%) off, and orders only 16 of 21 clear pairs rightly, so it doesn't predict selectivities. Its 22 activation energies are 30 kJ/mol (51%) too low on average. No molecule tested an oxidation, fluoride's attack on Si, or any bond of Si or Ge but Si–O, and nothing tested HfO₂, ZrO₂, a low-k film or any III–V compound but AlN. For metals, ωB97M-V's barriers are 15 kJ/mol (29%) too low on average for eight exchanges on dissolved Al and Ga. Against nine etch rates of metals' oxides they are 44 (54%) too low, and order only 8 of 14 clear pairs rightly. In our own tests, three new searches in place of the one, with an earlier and less thorough way of following them up, moved 102 barriers by 4 kJ/mol (6%) on average, 13 of them by over 10, and by at most 26. Converging and vibrating the structures again in a triple-zeta basis on every atom moved 21 smaller cases' barriers by 1.2 kJ/mol (1.4%) on average, and by at most 4. The forces leave out the grid's response. Adding it, on a finer grid, moved 34 structures' free energies by 0.3 kJ/mol on average (0.4% of a typical barrier), and by at most 3.", "separate_reactants": {"about": "The zero of every level is the cluster alone at 1 mol/L, and the etchant together with its waters at 18.4 mol/L, which is pure water's 55.3 shared among such clusters, each in the continuum. Its metal has taken up no more water there, so the other levels include any that it then binds.", "cluster": {"centre": "Sn6", "centre's_charge": 2.04, "centre's_neighbours": [{"atoms": "Sn6–O5", "group": "O(Sn), which leaves", "length_ang": 1.967, "bond_order": 0.71, "charge": -1.03, "hydrogen_bonds_accepted": 0}, {"atoms": "Sn6–O7", "group": "OH", "length_ang": 1.975, "bond_order": 0.72, "charge": -0.91, "hydrogen_bonds_accepted": 0, "angle_from_the_leaving_atom": 105}, {"atoms": "Sn6–O8", "group": "OH", "length_ang": 1.995, "bond_order": 0.66, "charge": -0.9, "hydrogen_bonds_accepted": 1, "angle_from_the_leaving_atom": 103}, {"atoms": "Sn6–O9", "group": "OH", "length_ang": 1.979, "bond_order": 0.71, "charge": -0.91, "hydrogen_bonds_accepted": 0, "angle_from_the_leaving_atom": 114}], "highest_filled_eV": -11.376, "lowest_empty_eV": -0.592}, "etchant_with_its_waters": {"molecules": "3 H₂O", "highest_filled_eV": -11.383}}, "mechanism": "hydrolysis, in which the metal's uptake of water isn't counted as a step of its own", "lowest_path_found": [{"point": "the reactants' complex", "molecules": "Sn₂H₁₂O₁₀", "free_energy_at_25_C_kJ_per_mol": {"ωB97M-V": -73.4, "PBE0-D3(BJ)": -59.9, "r²SCAN-D4": -84.8, "LC-ωPBE-D3(BJ)": -68.5, "ωB97M-V in C-PCM": -81.6}, "energy_without_thermal_terms_by_ωB97M-V_kJ_per_mol": -143.3, "centre": "Sn6", "centre's_charge": 1.97, "centre's_neighbours": [{"atoms": "Sn6–O5", "group": "OH(Sn), which leaves", "length_ang": 2.132, "bond_order": 0.41, "charge": -0.86, "hydrogen_bonds_accepted": 0}, {"atoms": "Sn6–O7", "group": "OH", "length_ang": 2.023, "bond_order": 0.61, "charge": -0.96, "hydrogen_bonds_accepted": 0, "angle_from_the_leaving_atom": 92}, {"atoms": "Sn6–O8", "group": "OH₂", "length_ang": 2.209, "bond_order": 0.33, "charge": -0.72, "hydrogen_bonds_accepted": 0, "angle_from_the_leaving_atom": 83}, {"atoms": "Sn6–O9", "group": "OH", "length_ang": 2.027, "bond_order": 0.6, "charge": -0.96, "hydrogen_bonds_accepted": 0, "angle_from_the_leaving_atom": 91}, {"atoms": "Sn6–O10", "group": "OH₂", "length_ang": 2.21, "bond_order": 0.33, "charge": -0.72, "hydrogen_bonds_accepted": 0, "angle_from_the_leaving_atom": 83}, {"atoms": "Sn6–O11", "group": "OH", "length_ang": 2.02, "bond_order": 0.61, "charge": -0.96, "hydrogen_bonds_accepted": 0, "angle_from_the_leaving_atom": 164}]}, {"point": "saddle 1", "what": "Between the two ends of its descents, Sn6–O5 breaks.", "unstable_mode_per_cm": "32i", "that_mode_mostly_changes": ["O5–Sn6"], "free_energy_at_25_C_kJ_per_mol": {"ωB97M-V": -31.5, "PBE0-D3(BJ)": -22.3, "r²SCAN-D4": -43.7, "LC-ωPBE-D3(BJ)": -27.7, "ωB97M-V in C-PCM": -36.2}, "energy_without_thermal_terms_by_ωB97M-V_kJ_per_mol": -102.5, "note": "By ωB97M-V, with the thermal terms, it lies under a neighbouring minimum, and so is no barrier from that side.", "centre": "Sn6", "centre's_charge": 1.98, "centre's_neighbours": [{"atoms": "Sn6–O5", "group": "OH(Sn), which leaves", "length_ang": 3.422, "bond_order": 0.03, "charge": -0.92, "hydrogen_bonds_accepted": 0}, {"atoms": "Sn6–O7", "group": "OH", "length_ang": 1.999, "bond_order": 0.66, "charge": -0.94, "hydrogen_bonds_accepted": 0, "angle_from_the_leaving_atom": 176}, {"atoms": "Sn6–O8", "group": "OH", "length_ang": 2.027, "bond_order": 0.62, "charge": -0.96, "hydrogen_bonds_accepted": 0, "angle_from_the_leaving_atom": 82}, {"atoms": "Sn6–O9", "group": "OH", "length_ang": 2.022, "bond_order": 0.58, "charge": -0.87, "hydrogen_bonds_accepted": 1, "angle_from_the_leaving_atom": 67}, {"atoms": "Sn6–O10", "group": "OH₂", "length_ang": 2.208, "bond_order": 0.33, "charge": -0.73, "hydrogen_bonds_accepted": 0, "angle_from_the_leaving_atom": 92}, {"atoms": "Sn6–O11", "group": "OH", "length_ang": 2.0, "bond_order": 0.65, "charge": -0.93, "hydrogen_bonds_accepted": 0, "angle_from_the_leaving_atom": 67}]}, {"point": "the products' complex", "molecules": "2 SnH₆O₅", "free_energy_at_25_C_kJ_per_mol": {"ωB97M-V": -30.9, "PBE0-D3(BJ)": -26.3, "r²SCAN-D4": -43.8, "LC-ωPBE-D3(BJ)": -27.9, "ωB97M-V in C-PCM": -33.6}, "energy_without_thermal_terms_by_ωB97M-V_kJ_per_mol": -103.7, "centre": "Sn6", "centre's_charge": 1.99, "centre's_neighbours": [{"atoms": "Sn6–O5", "group": "OH₂(Sn), which leaves", "length_ang": 3.969, "bond_order": 0, "charge": -0.73, "hydrogen_bonds_accepted": 0}, {"atoms": "Sn6–O7", "group": "OH", "length_ang": 1.984, "bond_order": 0.68, "charge": -0.96, "hydrogen_bonds_accepted": 0}, {"atoms": "Sn6–O8", "group": "OH", "length_ang": 2.025, "bond_order": 0.58, "charge": -0.87, "hydrogen_bonds_accepted": 1}, {"atoms": "Sn6–O9", "group": "OH", "length_ang": 2.032, "bond_order": 0.61, "charge": -0.96, "hydrogen_bonds_accepted": 0}, {"atoms": "Sn6–O10", "group": "OH₂", "length_ang": 2.232, "bond_order": 0.31, "charge": -0.73, "hydrogen_bonds_accepted": 0}, {"atoms": "Sn6–O11", "group": "OH", "length_ang": 1.994, "bond_order": 0.68, "charge": -0.93, "hydrogen_bonds_accepted": 0}]}], "barrier": {"at_25_C_kJ_per_mol": {"ωB97M-V": 42.6, "PBE0-D3(BJ)": 37.6, "r²SCAN-D4": 41.0, "LC-ωPBE-D3(BJ)": 40.8, "ωB97M-V in C-PCM": 48.0}, "range_over_the_methods_kJ_per_mol": 10.4, "that_range_as_percent_of_ωB97M-V's_barrier": 24, "by_ωB97M-V_it_runs": "from the reactants' complex to the products' complex", "its_parts_by_ωB97M-V_kJ_per_mol": {"energy_in_a_vacuum": 22.6, "the_continuum": 16.9, "zero_point_energy": 1.7, "thermal_enthalpy": -1.8, "minus_T_times_entropy": 3.0}, "the_same_rise_by_the_structures'_B3LYP-D4_kJ_per_mol": 35.6}, "rates": [{"celsius": 25, "barrier_by_ωB97M-V_kJ_per_mol": 42.6, "log10_of_the_rate_per_second_in_pure_water": {"ωB97M-V": 5.3, "PBE0-D3(BJ)": 6.2, "r²SCAN-D4": 5.6, "LC-ωPBE-D3(BJ)": 5.6, "ωB97M-V in C-PCM": 4.4}}, {"celsius": 80, "barrier_by_ωB97M-V_kJ_per_mol": 43.3, "log10_of_the_rate_per_second_in_pure_water": {"ωB97M-V": 6.5, "PBE0-D3(BJ)": 7.2, "r²SCAN-D4": 6.7, "LC-ωPBE-D3(BJ)": 6.7, "ωB97M-V in C-PCM": 5.7}}, {"celsius": 160, "barrier_by_ωB97M-V_kJ_per_mol": 44.6, "log10_of_the_rate_per_second_in_pure_water": {"ωB97M-V": 7.6, "PBE0-D3(BJ)": 8.2, "r²SCAN-D4": 7.7, "LC-ωPBE-D3(BJ)": 7.8, "ωB97M-V in C-PCM": 6.9}}], "net_reaction": {"about": "That bond's reaction with the neutral reagent, between separate molecules in the continuum with no explicit water, each at 1 mol/L but for water, which is pure. Against eight measured equilibria, ωB97M-V's net reactions are 28 kJ/mol (109%) too favourable for the four in which HF replaces a borate's OH, and 6 (47%) off on average for the rest.", "smiles": "O + [OH][Sn]([OH])([OH])[O][Sn]([OH])([OH])[OH] >> [OH][Sn]([OH])([OH])[OH] + [OH][Sn]([OH])([OH])[OH]", "free_energy_at_25_C_kJ_per_mol": {"ωB97M-V": -12.3, "PBE0-D3(BJ)": -11.3, "r²SCAN-D4": -11.2, "LC-ωPBE-D3(BJ)": -11.4, "CCSD(T)": -8.0, "ωB97M-V in C-PCM": -9.2}, "energy_without_thermal_terms_by_ωB97M-V_kJ_per_mol": 21.3}, "starts_in_the_search": 12913, "doubts": ["Some of these results are doubtful; see the notes after them."], "series": ["M(OH)₃–OM(OH)₃, in which what changes is the element M", "Sn(OH)₃ bound to a metal through O, in which what changes is the group that leaves", "Sn(OH)₃–OSn(OH)₃ with each etchant"], "structures_ang": {"the separate cluster": ["O -0.421 2.334 -2.634", "Sn 0.180 0.632 -1.827", "O -1.184 -0.805 -1.900", "O 1.748 0.266 -2.974", "O 0.705 0.895 0.064", "Sn 0.072 -0.106 1.635", "O -0.636 1.274 2.857", "O -1.339 -1.302 0.886", "O 1.493 -1.067 2.622", "H -1.204 2.687 -2.177", "H -1.347 -1.128 -0.982", "H 2.152 -0.593 -2.761", "H -0.697 0.946 3.771", "H -1.331 -2.187 1.290", "H 1.810 -1.846 2.132"], "the reactants' complex": ["O -0.597 1.214 -1.945", "Sn -1.047 1.781 -0.060", "O -2.694 2.787 -0.688", "O -1.997 0.387 1.056", "O 0.720 0.665 0.403", "Sn 1.362 -1.355 0.173", "O 3.077 -0.778 -0.731", "O 0.323 -1.186 -1.770", "O 1.967 -1.433 2.106", "O -0.645 -1.802 0.984", "O 1.498 -3.304 -0.339", "O -0.118 3.268 0.898", "H -1.314 1.419 -2.569", "H -3.136 3.234 0.051", "H -2.959 0.403 0.922", "H 3.163 0.188 -0.721", "H -0.075 -0.267 -1.951", "H 2.914 -1.229 2.162", "H -1.112 -2.508 0.507", "H -1.269 -0.997 1.022", "H 1.247 1.101 1.093", "H -0.393 -1.831 -1.893", "H 1.737 -3.835 0.438", "H -0.650 4.080 0.853"], "saddle 1": ["O 1.709 2.852 1.543", "Sn 1.673 0.863 1.176", "O 1.672 -1.327 0.793", "O 3.409 0.615 2.117", "O 1.558 0.872 -0.820", "Sn -1.529 -0.532 -1.281", "O -3.318 -1.413 -1.419", "O -1.029 -0.288 -3.231", "O -0.068 -1.903 -1.010", "O -1.817 -0.808 0.890", "O -1.634 1.386 -0.725", "O 0.002 0.426 2.229", "H 0.959 3.299 1.119", "H 0.979 -1.595 0.092", "H 3.719 -0.303 2.061", "H -3.555 -1.551 -2.350", "H -1.513 0.456 -3.624", "H 0.408 -2.062 -1.842", "H -1.108 -0.333 1.453", "H -1.830 -1.736 1.179", "H 1.447 1.781 -1.142", "H 1.507 -1.874 1.579", "H -1.271 1.951 -1.426", "H -0.369 1.225 2.639"], "the products' complex": ["O 2.186 0.053 -0.245", "Sn 1.168 -0.304 -1.947", "O 2.215 -1.926 -2.568", "O -0.619 -1.164 -1.631", "O 0.192 1.576 -1.369", "Sn -1.273 0.072 1.999", "O -1.062 -1.651 1.039", "O -1.087 1.731 0.852", "O -3.294 0.152 2.197", "O 0.955 0.182 2.031", "O -0.975 0.180 3.968", "O 1.529 0.727 -3.615", "H 2.917 -0.580 -0.146", "H 2.181 -2.642 -1.913", "H -0.642 -2.046 -2.039", "H -0.895 -1.481 0.077", "H -1.956 2.133 0.689", "H -3.732 -0.058 1.356", "H 1.312 0.958 2.494", "H 1.422 0.142 1.129", "H -0.324 1.611 -0.485", "H -0.396 1.941 -2.051", "H -1.828 0.225 4.429", "H 2.007 0.170 -4.251"]}, "notes_on_the_results": {"doubts": ["The highest point of the climb is the products' complex, and no saddle, so the barrier is only a rough one."]}, "run_times": ["search by a learned potential (OrbMol-v2) plus a model of solvation (24 atoms): 491 s on 32 vCPUs (AMD EPYC).", "convergence of saddles, with the descents to their ends, by B3LYP-D4 in C-PCM water, in PySCF (24 atoms): 1,089 s on 8 vCPUs (AMD EPYC).", "relaxation of the lowest candidates by B3LYP-D4 in C-PCM water, in PySCF, 3 runs (15 to 24 atoms): 288 to 430 s each on 8 vCPUs (AMD EPYC, Intel Xeon).", "search by a learned potential (OrbMol-v2) plus a model of solvation, 5 runs (9 to 24 atoms): 87 to 637 s each on 16 vCPUs (AMD EPYC, Intel Xeon).", "vibrations by B3LYP-D4 in C-PCM water, in PySCF, 4 runs (15 to 24 atoms): 254 to 1,253 s each on 16 vCPUs (AMD EPYC, Intel Xeon).", "def2-TZVPD single points in PySCF, in four functionals in SMD water, and in ωB97M-V also in C-PCM and a vacuum, 3 runs (24 atoms): 518 to 780 s each on 8 vCPUs (AMD EPYC, Intel Xeon).", "relaxation of the lowest candidates by B3LYP-D4 in C-PCM water, in PySCF, 3 runs (3 to 9 atoms): 17 to 108 s each on 4 vCPUs (AMD EPYC).", "vibrations by B3LYP-D4 in C-PCM water, in PySCF, 3 runs (3 to 9 atoms): 7 to 149 s each on 4 vCPUs (AMD EPYC, Intel Xeon).", "search by a learned potential (OrbMol-v2) plus a model of solvation, 2 runs (3 to 9 atoms): 10 to 143 s each on 4 vCPUs (AMD EPYC).", "def2-TZVPD single points in PySCF, in four functionals in SMD water, and in ωB97M-V also in C-PCM and a vacuum, 4 runs (3 to 15 atoms): 18 to 378 s each on 4 vCPUs (AMD EPYC)."]}